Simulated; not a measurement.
{"material": "amorphous SiO₂/largely crystalline HfO₂ with an oxide layer of 50% Be and 50% In", "family": "dipole layers between amorphous silica and largely crystalline hafnia", "design": {"dopant": "Be", "codopant": "In", "share": 50}, "added_cations_1e14_per_cm2": {"Be": 3.63, "In": 3.63}, "method": "Learned potentials made this structure. NEP89 quenched the two films, and PET-MAD relaxed them, and then, with every mass set to 25 u, melted the middle of the stack at 5000 K, held it at 3200 K for 4.5 ps, cooled it to 1400 K in 9 ps and then to 100 K, and relaxed it. r²SCAN at 500 eV (PAW, Γ point, dipole correction) then relaxed it for up to 12 steps, towards 0.12 eV/Å. Atoms tagged 0 stayed where the potentials put them, and those tagged 2 moved as one body. The undoped stacks' and crystalline oxides' values were calculated beforehand in the DFT code, with the same PAW files. A threshold shift is the vacuum step of a blank, which is the same stack with a layer of HfO₂, less this stack's.", "check_against_measurements": "This method missed its check: for six elements, differences between mean shifts were 0.32 V off, where 0.25 was allowed and predicting no change gives 0.44. That supports a large change's direction, and not its size. The other quantities are unchecked. No measured shift was compared for Be. No measured shift was compared for In.", "limits": "There is no silicon channel, gate metal or fixed charge, and the layer was put at the interface by hand. The potentials have no explicit long-range electrostatics. PET-MAD's energies favour large dipoles more than r²SCAN's do, so it probably exaggerates differences between layers. The slab's free faces can set its gap. The melt's height is fixed by an assumed volume for each oxide, which the added thickness mostly repeats.", "note": "This is one small glass. Its step scatters from glass to glass by 0.6 to 1.2 V, depending on the layer, so only the mean of many is a prediction. A state's shares are as the DFT code divides it among the atoms, and another division would give other shares.", "zero_of_the_shifts": "The blank only adds HfO₂ to HfO₂, which should shift nothing, yet its vacuum step lies 0.26 ± 0.05 V from that of the stack with no layer, for an unknown cause. So the zero of these shifts is unsure by about that much, and those from the blank were mostly more negative than the measured ones. This layer's mean shift is negative from the blank and positive from the stack with no layer, so the calculation doesn't show which way it moves a threshold.", "threshold_shift_of_all_cells_V": {"mean": -0.078, "standard_error": 0.077, "cells": 125, "mean_from_the_stack_with_no_layer": 0.182}, "r2SCAN": {"vacuum_step_hafnia_less_silica_eV": -1.245, "slab_gap_eV": 3.681, "highest_filled_state_shares": {"O": 0.95, "Si": 0.0, "Hf": 0.04, "Be": 0.0, "In": 0.0}, "lowest_empty_state_shares": {"O": 0.55, "Si": 0.02, "Hf": 0.08, "Be": 0.01, "In": 0.34}, "threshold_shift_V": 0.229, "largest_force_left_eV_per_angstrom": 0.035, "dopants": {"Be": {"effective_coordination_number": 2.91, "oxygen_bond_angstrom": 1.536, "share_of_its_oxygens_on_Si": 0.64, "share_of_its_oxygens_on_Hf": 0.45}, "In": {"effective_coordination_number": 5.5, "oxygen_bond_angstrom": 2.171, "share_of_its_oxygens_on_Si": 0.38, "share_of_its_oxygens_on_Hf": 0.81}}, "Si_O_Si_bridges": 41, "oxygens_on_one_Si": 14, "O_O_bonds": 0}, "structure_from_the_learned_potentials": {"cell_angstrom": [10.5, 10.5, 28.0], "elements": "O Si O O O Si Si Si Si O O Si O O O O Si O O O O O O Si O Si O O O O O Si O O O O Si O O Si O O Si O Si Si O O O Si Si Si Si O Si Si O Si O O O Si Si O O O O O O O O O O Hf O O O Hf Hf Hf O O O Hf O O O O Hf Hf Hf Hf O Hf Hf O O O O O Hf Hf O O O Hf Hf Hf O O O O O O O Hf O O O O O O O Hf O O Hf Hf Hf O O Hf O O O O Hf O O O O O O Hf O O O Be In O Be Be In Be O O O O O O In In", "tags": "100111011111110000011000110101110111101010111000010100011101000001110001222211122121211111112122112221212221222211121112211212122111221122112212111111111111111111", "positions_angstrom": [[4.596, 0.994, 11.62], [4.524, 10.298, 5.681], [1.972, 4.996, 6.227], [3.292, 0.182, 9.532], [5.085, 6.447, 8.869], [6.014, 5.28, 11.504], [3.104, 3.962, 6.797], [9.421, 2.748, 12.174], [5.833, 0.234, 12.277], [2.517, 9.66, 11.739], [7.354, 5.008, 10.708], [2.115, 8.156, 11.321], [3.75, 0.326, 14.377], [9.406, 1.094, 12.002], [4.598, 0.019, 7.319], [3.506, 0.895, 5.018], [0.924, 6.164, 6.692], [7.426, 4.479, 6.074], [9.435, 8.549, 8.391], [9.416, 3.599, 10.781], [7.039, 0.076, 11.254], [1.912, 10.171, 6.623], [0.801, 6.593, 8.261], [9.848, 1.529, 6.025], [0.775, 8.167, 10.375], [7.344, 2.127, 14.236], [3.828, 8.836, 5.457], [8.934, 8.929, 12.05], [4.62, 3.964, 6.13], [3.05, 1.663, 16.467], [0.218, 3.095, 13.01], [10.341, 7.451, 9.256], [3.237, 8.404, 7.975], [6.066, 5.205, 13.11], [7.726, 7.247, 13.941], [8.023, 2.987, 13.033], [3.079, 0.563, 11.134], [7.57, 10.186, 7.274], [8.456, 1.648, 15.36], [2.565, 8.672, 6.501], [1.952, 4.566, 15.758], [9.697, 3.078, 6.432], [9.01, 8.171, 13.542], [3.297, 7.466, 10.457], [4.833, 7.489, 10.059], [2.15, 1.126, 5.901], [9.974, 0.565, 7.338], [9.91, 5.659, 6.308], [6.497, 2.114, 6.661], [4.764, 4.866, 9.003], [7.138, 0.727, 6.091], [8.639, 10.364, 11.272], [8.919, 4.444, 6.78], [8.658, 4.427, 8.398], [4.135, 9.626, 8.604], [8.769, 4.84, 9.956], [5.291, 8.943, 9.521], [2.522, 0.624, 15.299], [6.092, 4.233, 8.276], [2.092, 1.688, 11.665], [2.488, 2.455, 6.797], [8.942, 10.105, 8.156], [6.124, 3.7, 6.733], [1.508, 7.546, 6.018], [8.492, 1.073, 5.246], [5.701, 6.945, 11.36], [8.954, 0.073, 9.701], [9.445, 6.32, 10.024], [3.309, 4.565, 8.262], [6.03, 0.002, 5.145], [0.724, 1.404, 5.168], [4.829, 4.553, 10.621], [3.513, 2.799, 21.164], [5.263, 3.915, 21.446], [0.016, 5.326, 20.964], [5.256, 5.286, 22.914], [1.785, 6.733, 18.916], [6.996, 5.383, 18.846], [8.668, 8.097, 17.696], [7.016, 1.332, 22.555], [7.014, 0.076, 20.973], [1.759, 4.203, 19.276], [1.762, 0.036, 22.927], [6.96, 5.128, 15.228], [7.011, 8.05, 21.156], [5.212, 9.58, 19.466], [1.612, 9.444, 19.043], [5.169, 8.672, 15.178], [10.16, 0.366, 15.495], [3.538, 0.119, 18.781], [1.9, 8.092, 17.322], [1.767, 3.116, 17.486], [3.502, 5.326, 20.964], [0.021, 5.66, 18.909], [8.767, 3.914, 21.448], [8.76, 5.289, 22.916], [1.62, 9.911, 15.966], [5.309, 1.215, 18.156], [8.769, 0.037, 22.925], [5.264, 0.037, 22.928], [5.261, 9.167, 21.456], [3.64, 5.464, 18.879], [3.51, 0.075, 20.971], [3.416, 6.611, 17.08], [0.016, 2.799, 21.166], [3.507, 6.577, 22.549], [1.764, 3.917, 21.452], [0.005, 0.407, 18.778], [0.015, 0.077, 20.968], [0.01, 8.051, 21.159], [5.267, 2.479, 22.975], [1.756, 7.73, 22.979], [8.755, 9.409, 19.343], [5.326, 4.241, 19.41], [8.516, 1.361, 18.561], [3.515, 1.33, 22.555], [6.475, 0.906, 13.634], [9.93, 9.727, 17.188], [6.866, 4.054, 17.186], [1.766, 2.479, 22.982], [5.261, 7.727, 22.977], [2.108, 7.335, 12.679], [6.903, 9.144, 17.43], [7.008, 6.58, 22.544], [10.404, 7.049, 17.16], [7.006, 5.325, 20.96], [5.324, 7.696, 16.909], [8.762, 9.167, 21.451], [0.016, 1.328, 22.555], [0.132, 1.741, 17.05], [0.019, 4.318, 17.397], [6.929, 0.075, 18.865], [7.018, 2.8, 21.161], [8.757, 7.729, 22.976], [5.241, 6.181, 15.405], [1.859, 7.094, 15.323], [1.759, 9.167, 21.452], [3.509, 8.05, 21.165], [1.877, 1.463, 18.864], [3.656, 3.952, 17.532], [1.76, 5.287, 22.926], [8.765, 2.48, 22.982], [8.727, 4.182, 19.281], [0.009, 6.581, 22.549], [5.343, 6.68, 18.755], [10.263, 7.153, 13.829], [8.714, 6.716, 19.134], [2.758, 5.886, 15.835], [5.687, 7.383, 13.568], [6.246, 3.111, 14.99], [1.316, 2.034, 12.926], [1.304, 7.375, 13.899], [8.809, 3.044, 17.3], [4.687, 9.716, 14.241], [9.229, 9.431, 14.546], [8.845, 4.629, 15.342], [3.699, 9.107, 17.459], [7.294, 6.616, 16.916], [5.264, 9.31, 12.812], [1.272, 1.237, 14.386], [5.131, 2.752, 16.824], [0.123, 5.557, 15.455]]}, "structure_after_r2SCAN": {"cell_angstrom": [10.5, 10.5, 28.0], "elements": "O Si O O O Si Si Si Si O O Si O O O O Si O O O O O O Si O Si O O O O O Si O O O O Si O O Si O O Si O Si Si O O O Si Si Si Si O Si Si O Si O O O Si Si O O O O O O O O O O Hf O O O Hf Hf Hf O O O Hf O O O O Hf Hf Hf Hf O Hf Hf O O O O O Hf Hf O O O Hf Hf Hf O O O O O O O Hf O O O O O O O Hf O O Hf Hf Hf O O Hf O O O O Hf O O O O O O Hf O O O Be In O Be Be In Be O O O O O O In In", "tags": "100111011111110000011000110101110111101010111000010100011101000001110001222211122121211111112122112221212221222211121112211212122111221122112212111111111111111111", "positions_angstrom": [[4.426, 1.167, 11.518], [4.524, 10.298, 5.681], [1.972, 4.996, 6.227], [3.232, 0.17, 9.488], [5.036, 6.45, 8.871], [5.964, 5.318, 11.487], [3.104, 3.962, 6.797], [9.238, 2.813, 12.137], [5.664, 0.383, 12.147], [2.386, 9.772, 11.707], [7.307, 5.144, 10.672], [2.045, 8.253, 11.295], [3.528, 0.508, 14.247], [9.246, 1.154, 12.011], [4.598, 0.019, 7.319], [3.506, 0.895, 5.018], [0.924, 6.164, 6.692], [7.426, 4.479, 6.074], [9.435, 8.549, 8.391], [9.284, 3.597, 10.722], [6.886, 0.276, 11.131], [1.912, 10.171, 6.623], [0.801, 6.593, 8.261], [9.848, 1.529, 6.025], [0.722, 8.226, 10.348], [7.095, 2.262, 14.128], [3.828, 8.836, 5.457], [8.678, 9.015, 11.968], [4.62, 3.964, 6.13], [2.774, 1.851, 16.323], [0.031, 3.215, 12.95], [10.331, 7.455, 9.243], [3.237, 8.404, 7.975], [5.97, 5.249, 13.078], [7.467, 7.386, 13.884], [7.808, 3.079, 12.912], [2.928, 0.662, 11.049], [7.57, 10.186, 7.274], [8.204, 1.778, 15.236], [2.565, 8.672, 6.501], [1.662, 4.768, 15.613], [9.697, 3.078, 6.432], [8.764, 8.274, 13.454], [3.251, 7.572, 10.461], [4.776, 7.513, 10.036], [2.15, 1.126, 5.901], [9.974, 0.565, 7.338], [9.91, 5.659, 6.308], [6.497, 2.114, 6.661], [4.758, 4.86, 8.997], [7.138, 0.727, 6.091], [8.469, 10.465, 11.22], [8.919, 4.444, 6.78], [8.658, 4.427, 8.398], [4.135, 9.626, 8.604], [8.715, 4.884, 9.936], [5.293, 8.952, 9.51], [2.288, 0.787, 15.16], [6.092, 4.233, 8.276], [1.898, 1.781, 11.523], [2.488, 2.455, 6.797], [8.942, 10.105, 8.156], [6.124, 3.7, 6.733], [1.508, 7.546, 6.018], [8.492, 1.073, 5.246], [5.605, 6.977, 11.353], [8.899, 0.113, 9.679], [9.443, 6.332, 10.016], [3.309, 4.565, 8.262], [6.03, 0.002, 5.145], [0.724, 1.404, 5.168], [4.806, 4.551, 10.611], [3.183, 3.068, 21.01], [4.933, 4.185, 21.291], [-0.314, 5.595, 20.809], [4.926, 5.556, 22.76], [1.459, 6.963, 18.762], [6.681, 5.616, 18.696], [8.361, 8.32, 17.54], [6.686, 1.602, 22.401], [6.683, 0.345, 20.819], [1.446, 4.44, 19.126], [1.432, 0.306, 22.773], [6.686, 5.307, 15.124], [6.68, 8.319, 21.002], [4.897, 9.817, 19.311], [1.312, 9.681, 18.902], [4.847, 8.832, 15.016], [9.924, 0.526, 15.35], [3.231, 0.337, 18.625], [1.604, 8.296, 17.174], [1.468, 3.322, 17.346], [3.171, 5.596, 20.809], [-0.302, 5.884, 18.751], [8.436, 4.184, 21.294], [8.429, 5.558, 22.761], [1.371, 10.102, 15.853], [5.004, 1.424, 17.996], [8.438, 0.306, 22.771], [4.933, 0.306, 22.774], [4.93, 9.436, 21.301], [3.327, 5.682, 18.724], [3.18, 0.344, 20.817], [3.125, 6.81, 16.939], [-0.315, 3.069, 21.012], [3.176, 6.847, 22.395], [1.433, 4.186, 21.298], [-0.294, 0.629, 18.628], [-0.316, 0.346, 20.813], [-0.321, 8.32, 21.005], [4.937, 2.749, 22.82], [1.425, 7.999, 22.824], [8.43, 9.648, 19.183], [5.006, 4.481, 19.258], [8.211, 1.581, 18.378], [3.184, 1.599, 22.401], [6.261, 1.016, 13.533], [9.675, 9.918, 17.054], [6.54, 4.264, 17.055], [1.436, 2.748, 22.828], [4.931, 7.996, 22.823], [1.999, 7.437, 12.653], [6.59, 9.362, 17.274], [6.678, 6.849, 22.39], [10.067, 7.231, 16.994], [6.676, 5.595, 20.805], [5.019, 7.909, 16.774], [8.431, 9.437, 21.297], [-0.315, 1.598, 22.401], [-0.145, 1.934, 16.88], [-0.276, 4.507, 17.267], [6.617, 0.301, 18.708], [6.687, 3.07, 21.007], [8.426, 7.999, 22.822], [4.939, 6.341, 15.261], [1.553, 7.302, 15.219], [1.429, 9.437, 21.298], [3.178, 8.32, 21.01], [1.57, 1.694, 18.72], [3.347, 4.15, 17.396], [1.43, 5.557, 22.771], [8.434, 2.749, 22.828], [8.408, 4.423, 19.12], [-0.321, 6.851, 22.394], [5.031, 6.91, 18.611], [10.025, 7.241, 13.644], [8.398, 6.962, 18.991], [2.468, 6.088, 15.695], [5.419, 7.513, 13.468], [6.001, 3.242, 14.869], [1.124, 2.143, 12.79], [1.06, 7.505, 13.779], [8.504, 3.248, 17.12], [4.447, 9.887, 14.062], [9.025, 9.518, 14.464], [8.559, 4.742, 15.234], [3.406, 9.299, 17.325], [6.988, 6.826, 16.782], [5.081, 9.456, 12.653], [1.046, 1.348, 14.221], [4.823, 2.957, 16.664], [-0.176, 5.716, 15.322]]}, "run_times": ["melt and quench of 2 cells with the learned potential PET-MAD, 64 runs (162 atoms): 2,107 to 5,176 s each on 4 vCPUs (AMD EPYC, Intel Xeon).", "r²SCAN relaxation, 128 runs (162 atoms): 114 to 849 s each on 16 vCPUs (AMD EPYC, Intel Xeon).", "HSE06 single point, 4 runs (162 atoms): 663 to 802 s each on 16 vCPUs (Intel Xeon)."]}